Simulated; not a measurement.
{"material": "Ni₂Si on GaP(110)", "family": "semiconductors under one contact", "design": {"semiconductor": "GaP", "face": "(110)", "contact": "Ni2Si"}, "name": "Ni₂Si on GaP(110)", "semiconductor": "GaP", "semiconductor_face": "(110)", "contact": "Ni2Si", "contact_structure": "Co₂Si type", "contact_space_group": "Pnma", "spin": "none, so any magnetic order is left out", "terminating_element": null, "segregated_element": null, "method": "Periodic cells of alternating semiconductor and contact, each with two interfaces and its own orientation of the contact, which takes the strain. The learned potential PET-MAD chose each cell's endings and arrangement. Our DFT code then relaxed all but the semiconductor's middle in r²SCAN (PAW, 480 eV). A barrier joins r²SCAN's Fermi level to the bulk's HSE06 band edges through the electrostatic potential in that middle, with spin–orbit coupling in the valence edge. It and the interface energy are means of the cell's two interfaces. The interface energy is against the bulk semiconductor and the strained contact, whose strain energy is the learned potential's, at the chemical potentials given, which are in the middle of any range that is left free, and against the pure element for any added atoms. That with no reservoir has each cell at the potentials that favour it least, of those that the two crystals allow. A relaxation has settled once its forces are under 0.12 eV/Å and the next step promises under 0.03 eV, or once they are under 0.35 eV/Å and two steps have gained under 0.03 eV.", "check_against_measurements": {"summary": "The calculated electron barriers were compared with 84 published values, for cleanly laid metals and a few silicides on 16 semiconductors, and their difference between two semiconductors under one contact was 0.42 eV off (root mean square), or 0.38 eV without two partly finished cases. Diamond, SiC, GaN and ZnO were then set aside, as their barriers had been 0.6 to 1.2 eV off in separate checks of changing the contact, and on the other eleven it was 0.30 eV off, against 0.58 eV for predicting none, with barriers that were 0.16 eV too low on average, and nearly 0.4 eV on ZnS, ZnTe and CdTe. The difference between two contacts on one III–V crystal was worse than predicting none, and so was that between two nitrides or other such compounds on Si or Ge. On Ge, counting a later comparison, six of the seven contacts that were calculated under 0.35 eV measure 0.49 to 0.60. The ordered alloys, InAs, GaSb, AlSb, AlP, BP, BAs, BeTe, CdSe, the polar faces of CdS, compound contacts on any of these but Si and Ge, hole barriers, interface energies and the effect of changing the face are unchecked.", "properties": {"electron barrier": {"bar": "missed, with an error in a change of 0.42 eV, against a bar of 0.40 and 1.50 for predicting no change, once two partly finished cases are counted", "least_change_taken_as_resolved": "0.45 eV"}}, "failed": {"a barrier's change between two contacts on one III–V crystal": "an error in a change of 0.22 eV, against a bar of 0.40 and 0.17 for predicting no change", "a barrier's change between two nitrides or other such compounds on Si or Ge": "an error in a change of 0.36 eV, against a bar of 0.40 and 0.26 for predicting no change"}}, "notes": ["with one cell, the barrier is that of the arrangement found, and another search could give a different one", "every interface is clean and at 0 K; the search lets the outer 3 to 4 Å of each crystal mix, which for a reactive metal can take up most or all of the contact, as that may be only 11 Å thick", "the search is short and can miss the lowest arrangement, and the barriers have no image lowering or band bending", "the k-mesh is shifted to leave out the zone's centre, so states at a band's very edge aren't sampled; a negative barrier means that the Fermi level lies in the band, and its size is rough", "VASP supplied the band edges' small steps from the k-mesh to the true extrema, and the spin–orbit shift"], "electron_barrier_eV": 1.17, "hole_barrier_eV": 1.06, "hse06_band_gap_eV": 2.23, "interface_energy_J_per_m2": 1.19, "interface_energy_with_no_reservoir_J_per_m2": 1.19, "values_are": "means over the cells", "cells_without_a_result": 0, "barrier_standard_error_eV": 0.14, "barrier_standard_error_is": "from the 0.14 eV by which such a contact's cells usually scatter", "chemical_potentials_against_the_elements_eV": {"Ga": -0.53, "P": -0.53, "Ni": -0.4, "Si": -0.79}, "cells": [{"contact_face": "(010)", "contact_strains_percent": [-4.3, -4.7], "area_angstrom2": 63.0, "formula": "Ga39Ni64P39Si32", "electron_barrier_eV": 1.17, "hole_barrier_eV": 1.06, "interface_energy_J_per_m2": 1.19, "k_mesh": [4, 4, 1], "largest_force_eV_per_angstrom": 0.039, "relaxation_settled": true, "thickest_mixed_layer_angstrom": 0.0, "contact_atoms": 96, "contact_atoms_over_3.6_angstrom_from_the_semiconductors": 72, "structure_from_the_learned_potential": {"lattice_angstrom": [[3.854, 5.45, 0.0], [-7.707, 5.45, 0.0], [-1.677, -0.044, 41.485]], "species": ["Ni", "Ni", "Ni", "Ni", "Ni", "Ni", "Si", "Ni", "Ni", "Si", "Si", "Si", "Si", "Si", "Ni", "Ni", "Si", "Ni", "Si", "Ni", "Ni", "Ni", "Ni", "Ni", "P", "P", "Ga", "P", "Ga", "Ga", "P", "P", "P", "Ga", "Ga", "Ga", "Ga", "Ga", "Ga", "P", "P", "P", "Ga", "P", "Ga", "P", "Ga", "P", "Ga", "P", "Ga", "P", "Ga", "P", "Ga", "P", "Ga", "P", "Ga", "P", "Ga", "P", "Ga", "P", "Ga", "P", "Ga", "P", "Ga", "P", "Ga", "P", "Ga", "P", "Ga", "P", "Ga", "P", "Ga", "P", "Ga", "P", "Ga", "P", "P", "P", "P", "Ga", "Ga", "Ga", "Ga", "Ga", "Ga", "P", "P", "P", "Ga", "P", "Ga", "P", "Ga", "P", "Ni", "Ni", "Ni", "Ni", "Ni", "Ni", "Si", "Si", "Ni", "Si", "Ni", "Si", "Si", "Si", "Ni", "Si", "Si", "Ni", "Ni", "Ni", "Ni", "Ni", "Ni", "Ni", "Ni", "Ni", "Ni", "Ni", "Si", "Si", "Ni", "Ni", "Si", "Si", "Ni", "Ni", "Si", "Si", "Si", "Si", "Ni", "Ni", "Ni", "Ni", "Ni", "Ni", "Ni", "Ni", "Ni", "Ni", "Ni", "Ni", "Si", "Si", "Ni", "Ni", "Si", "Si", "Ni", "Ni", "Si", "Si", "Si", "Si", "Ni", "Ni", "Ni", "Ni", "Ni", "Ni", "Ni", "Ni"], "cartesian_positions_angstrom": [[1.577, 2.717, -15.998], [-5.386, 5.564, -15.902], [-1.43, 2.455, -15.902], [-2.42, 5.816, -15.931], [-3.857, 9.624, -15.677], [1.832, 5.38, -15.595], [-0.276, 4.392, -15.64], [-0.017, 6.893, -15.392], [-1.89, 8.372, -15.514], [-3.576, 3.842, -15.621], [-4.036, 7.3, -15.272], [0.202, 1.01, -15.228], [2.057, 3.729, -14.034], [-6.002, 4.64, -13.94], [-5.75, 6.94, -13.749], [-1.913, 4.134, -14.077], [-2.138, 1.652, -13.843], [-0.116, 2.657, -13.485], [-1.763, 6.524, -13.816], [-3.848, 5.458, -13.665], [0.356, 5.307, -13.477], [-3.365, 8.286, -13.336], [3.409, 5.356, -13.312], [-0.431, 8.313, -13.39], [0.115, 4.185, -11.612], [-3.734, 4.296, -11.722], [-5.823, 7.99, -11.557], [-3.99, 9.552, -11.474], [-1.837, 2.876, -11.52], [-1.882, 8.332, -11.389], [1.942, 6.853, -9.675], [-5.791, 6.77, -9.584], [-1.905, 6.83, -9.616], [0.026, 5.484, -9.641], [-3.861, 10.907, -9.569], [-3.847, 5.476, -9.643], [-1.911, 2.732, -7.722], [-5.783, 8.176, -7.687], [-1.918, 8.183, -7.682], [0.013, 4.102, -7.719], [-3.838, 4.088, -7.73], [-3.859, 9.526, -7.672], [-3.848, 5.449, -5.784], [-1.919, 6.81, -5.776], [-7.71, 5.457, -5.762], [-5.78, 6.806, -5.776], [0.01, 5.452, -5.777], [-1.924, 1.374, -5.792], [-1.927, 8.175, -3.854], [-3.854, 4.088, -3.854], [-5.781, 8.175, -3.854], [-3.854, 9.538, -3.854], [-1.927, 2.725, -3.854], [0.0, 4.088, -3.854], [-3.854, 5.45, -1.927], [-1.927, 6.812, -1.927], [-7.708, 5.45, -1.927], [-5.781, 6.812, -1.927], [0.0, 5.45, -1.927], [-1.927, 1.362, -1.927], [-1.927, 8.175, 0.0], [-3.854, 4.088, 0.0], [-5.781, 8.175, 0.0], [-3.854, 9.538, 0.0], [-1.927, 2.725, 0.0], [0.0, 4.088, 0.0], [-3.854, 5.45, 1.927], [-1.927, 6.812, 1.927], [-7.708, 5.45, 1.927], [-5.781, 6.812, 1.927], [0.0, 5.45, 1.927], [-1.927, 1.362, 1.927], [-1.927, 8.175, 3.854], [-3.854, 4.088, 3.854], [-5.781, 8.175, 3.854], [-3.854, 9.538, 3.854], [-1.927, 2.725, 3.854], [0.0, 4.088, 3.854], [-3.863, 5.451, 5.766], [-1.933, 6.801, 5.773], [-7.704, 5.448, 5.78], [-5.782, 6.817, 5.788], [-0.002, 5.444, 5.788], [-1.927, 1.353, 5.773], [-3.87, 4.062, 7.669], [-3.855, 9.54, 7.718], [0.002, 4.076, 7.729], [-1.931, 2.719, 7.685], [-1.942, 8.166, 7.689], [-5.778, 8.172, 7.723], [-3.881, 5.443, 9.565], [-3.844, 10.923, 9.637], [-0.013, 5.459, 9.644], [-1.956, 6.756, 9.585], [1.93, 6.813, 9.62], [-5.781, 6.844, 9.677], [-1.906, 2.864, 11.394], [-4.005, 4.087, 11.47], [-5.709, 8.312, 11.525], [-3.755, 9.624, 11.608], [-1.984, 7.974, 11.559], [0.095, 4.278, 11.722], [-4.327, 5.35, 13.302], [-3.396, 2.824, 13.347], [-3.523, 10.762, 13.469], [-0.46, 2.854, 13.398], [-0.027, 5.455, 13.657], [-3.996, 8.11, 13.484], [2.06, 6.518, 13.809], [-6.014, 7.105, 13.866], [-1.928, 6.934, 13.751], [-2.177, 4.631, 13.952], [1.922, 4.142, 14.066], [-1.826, 9.179, 14.021], [-3.696, 6.448, 15.214], [-0.24, 7.299, 15.292], [-0.054, 1.394, 15.399], [-4.176, 9.889, 15.666], [0.244, 3.844, 15.573], [-5.869, 5.389, 15.584], [-1.893, 2.92, 15.533], [-3.893, 4.135, 15.68], [1.373, 5.813, 15.913], [-5.308, 7.926, 15.92], [-1.587, 5.572, 15.923], [-2.382, 8.193, 15.963], [1.918, 4.158, 17.707], [-1.909, 6.922, 18.082], [-3.486, 11.006, 17.559], [0.354, 7.868, 17.452], [-5.95, 7.294, 18.004], [-2.21, 4.342, 17.738], [-0.34, 2.728, 17.478], [-4.149, 5.909, 17.433], [2.127, 6.454, 17.964], [-1.601, 9.422, 17.743], [-3.784, 8.41, 17.948], [-0.1, 5.382, 17.898], [-4.069, 10.012, 19.527], [-0.266, 7.121, 19.675], [0.181, 3.735, 19.42], [-3.551, 6.718, 19.66], [0.01, 1.377, 19.773], [-3.828, 4.111, 19.345], [1.544, 5.492, 19.949], [-2.253, 8.62, 19.945], [-1.944, 2.663, 19.536], [-5.628, 5.676, 19.575], [-5.479, 8.304, 20.004], [-1.578, 5.201, 19.925], [2.127, 4.219, 22.132], [-1.774, 6.882, 21.729], [-3.285, 10.563, 21.553], [0.534, 8.225, 21.543], [-5.884, 7.024, 21.832], [-1.941, 4.527, 22.028], [-0.123, 3.097, 21.549], [-4.014, 5.418, 21.475], [2.386, 6.633, 21.794], [-1.537, 9.142, 22.018], [-3.821, 8.064, 21.875], [0.196, 5.619, 21.975], [-3.976, 9.788, 23.759], [-0.037, 7.256, 23.54], [0.489, 3.973, 23.721], [-3.529, 6.424, 23.455], [0.175, 1.344, 23.389], [-3.677, 4.083, 23.785], [1.788, 5.895, 24.057], [-2.155, 8.16, 23.967], [-1.628, 2.917, 23.578], [-5.661, 5.326, 23.58], [-5.281, 7.862, 24.022], [-1.457, 5.551, 23.983]]}, "structure_relaxed_in_r2scan": {"lattice_angstrom": [[3.854, 5.45, 0.0], [-7.707, 5.45, 0.0], [-1.714, -0.034, 41.507]], "species": ["Ni", "Ni", "Ni", "Ni", "Ni", "Ni", "Si", "Ni", "Ni", "Si", "Si", "Si", "Si", "Si", "Ni", "Ni", "Si", "Ni", "Si", "Ni", "Ni", "Ni", "Ni", "Ni", "P", "P", "Ga", "P", "Ga", "Ga", "P", "P", "P", "Ga", "Ga", "Ga", "Ga", "Ga", "Ga", "P", "P", "P", "Ga", "P", "Ga", "P", "Ga", "P", "Ga", "P", "Ga", "P", "Ga", "P", "Ga", "P", "Ga", "P", "Ga", "P", "Ga", "P", "Ga", "P", "Ga", "P", "Ga", "P", "Ga", "P", "Ga", "P", "Ga", "P", "Ga", "P", "Ga", "P", "Ga", "P", "Ga", "P", "Ga", "P", "P", "P", "P", "Ga", "Ga", "Ga", "Ga", "Ga", "Ga", "P", "P", "P", "Ga", "P", "Ga", "P", "Ga", "P", "Ni", "Ni", "Ni", "Ni", "Ni", "Ni", "Si", "Si", "Ni", "Si", "Ni", "Si", "Si", "Si", "Ni", "Si", "Si", "Ni", "Ni", "Ni", "Ni", "Ni", "Ni", "Ni", "Ni", "Ni", "Ni", "Ni", "Si", "Si", "Ni", "Ni", "Si", "Si", "Ni", "Ni", "Si", "Si", "Si", "Si", "Ni", "Ni", "Ni", "Ni", "Ni", "Ni", "Ni", "Ni", "Ni", "Ni", "Ni", "Ni", "Si", "Si", "Ni", "Ni", "Si", "Si", "Ni", "Ni", "Si", "Si", "Si", "Si", "Ni", "Ni", "Ni", "Ni", "Ni", "Ni", "Ni", "Ni"], "cartesian_positions_angstrom": [[1.571, 2.716, -16.016], [-5.401, 5.586, -15.918], [-1.413, 2.455, -15.937], [-2.41, 5.854, -15.958], [-3.865, 9.627, -15.678], [1.83, 5.39, -15.582], [-0.262, 4.394, -15.654], [-0.015, 6.902, -15.379], [-1.882, 8.401, -15.521], [-3.593, 3.889, -15.648], [-4.032, 7.304, -15.259], [0.185, 1.019, -15.203], [2.037, 3.726, -14.056], [-6.014, 4.657, -13.957], [-5.754, 6.947, -13.752], [-1.911, 4.149, -14.141], [-2.134, 1.664, -13.866], [-0.137, 2.648, -13.417], [-1.759, 6.542, -13.827], [-3.833, 5.47, -13.635], [0.345, 5.313, -13.465], [-3.367, 8.296, -13.324], [3.379, 5.348, -13.302], [-0.404, 8.351, -13.398], [0.109, 4.157, -11.608], [-3.74, 4.288, -11.712], [-5.82, 7.97, -11.559], [-3.996, 9.54, -11.47], [-1.864, 2.852, -11.523], [-1.879, 8.324, -11.408], [1.943, 6.841, -9.66], [-5.795, 6.755, -9.576], [-1.912, 6.822, -9.625], [0.022, 5.483, -9.643], [-3.864, 10.892, -9.57], [-3.852, 5.469, -9.638], [-1.915, 2.728, -7.721], [-5.784, 8.166, -7.694], [-1.92, 8.178, -7.693], [0.012, 4.095, -7.726], [-3.839, 4.084, -7.726], [-3.86, 9.519, -7.672], [-3.851, 5.447, -5.789], [-1.92, 6.81, -5.777], [-7.709, 5.45, -5.768], [-5.782, 6.807, -5.771], [0.009, 5.448, -5.787], [-1.921, 1.37, -5.787], [-1.927, 8.175, -3.854], [-3.854, 4.088, -3.854], [-5.781, 8.175, -3.854], [-3.854, 9.538, -3.854], [-1.927, 2.725, -3.854], [0.0, 4.088, -3.854], [-3.854, 5.45, -1.927], [-1.927, 6.812, -1.927], [-7.708, 5.45, -1.927], [-5.781, 6.812, -1.927], [0.0, 5.45, -1.927], [-1.927, 1.362, -1.927], [-1.927, 8.175, 0.0], [-3.854, 4.088, 0.0], [-5.781, 8.175, 0.0], [-3.854, 9.538, 0.0], [-1.927, 2.725, 0.0], [0.0, 4.088, 0.0], [-3.854, 5.45, 1.927], [-1.927, 6.812, 1.927], [-7.708, 5.45, 1.927], [-5.781, 6.812, 1.927], [0.0, 5.45, 1.927], [-1.927, 1.362, 1.927], [-1.927, 8.175, 3.854], [-3.854, 4.088, 3.854], [-5.781, 8.175, 3.854], [-3.854, 9.538, 3.854], [-1.927, 2.725, 3.854], [0.0, 4.088, 3.854], [-3.86, 5.447, 5.768], [-1.933, 6.804, 5.77], [-7.703, 5.445, 5.788], [-5.779, 6.817, 5.786], [-0.002, 5.445, 5.789], [-1.925, 1.357, 5.775], [-3.869, 4.064, 7.671], [-3.851, 9.541, 7.725], [0.006, 4.078, 7.722], [-1.928, 2.722, 7.692], [-1.939, 8.162, 7.693], [-5.776, 8.172, 7.721], [-3.876, 5.437, 9.568], [-3.843, 10.926, 9.643], [-0.007, 5.461, 9.634], [-1.951, 6.747, 9.572], [1.931, 6.814, 9.623], [-5.777, 6.835, 9.661], [-1.893, 2.862, 11.409], [-4.009, 4.082, 11.466], [-5.734, 8.293, 11.527], [-3.759, 9.596, 11.605], [-1.979, 7.963, 11.55], [0.093, 4.277, 11.705], [-4.34, 5.348, 13.291], [-3.381, 2.843, 13.321], [-3.518, 10.756, 13.456], [-0.4, 2.883, 13.4], [0.002, 5.464, 13.619], [-4.003, 8.099, 13.424], [2.076, 6.536, 13.81], [-6.003, 7.11, 13.875], [-1.919, 6.94, 13.745], [-2.17, 4.651, 13.957], [1.948, 4.158, 14.135], [-1.824, 9.176, 14.038], [-3.689, 6.464, 15.192], [-0.208, 7.313, 15.254], [-0.049, 1.392, 15.38], [-4.137, 9.858, 15.684], [0.252, 3.879, 15.606], [-5.861, 5.386, 15.571], [-1.87, 2.943, 15.52], [-3.866, 4.158, 15.669], [1.389, 5.85, 15.932], [-5.291, 7.903, 15.94], [-1.563, 5.592, 15.924], [-2.334, 8.186, 15.987], [1.923, 4.154, 17.713], [-1.902, 6.905, 18.1], [-3.491, 11.015, 17.537], [0.358, 7.859, 17.435], [-5.948, 7.298, 18.017], [-2.224, 4.36, 17.728], [-0.332, 2.72, 17.472], [-4.152, 5.92, 17.426], [2.126, 6.445, 17.985], [-1.609, 9.429, 17.752], [-3.771, 8.409, 17.958], [-0.096, 5.363, 17.916], [-4.049, 10.024, 19.514], [-0.253, 7.113, 19.663], [0.204, 3.722, 19.422], [-3.536, 6.682, 19.655], [0.017, 1.392, 19.775], [-3.83, 4.116, 19.318], [1.564, 5.486, 19.976], [-2.259, 8.605, 19.952], [-1.945, 2.663, 19.513], [-5.636, 5.671, 19.56], [-5.454, 8.303, 20.016], [-1.555, 5.18, 19.936], [2.117, 4.226, 22.168], [-1.797, 6.878, 21.724], [-3.298, 10.584, 21.556], [0.501, 8.238, 21.52], [-5.921, 7.061, 21.85], [-1.978, 4.551, 22.043], [-0.162, 3.113, 21.553], [-4.047, 5.423, 21.474], [2.349, 6.641, 21.817], [-1.577, 9.142, 22.039], [-3.834, 8.067, 21.917], [0.178, 5.621, 21.993], [-3.982, 9.785, 23.775], [-0.043, 7.268, 23.528], [0.49, 3.956, 23.734], [-3.535, 6.422, 23.455], [0.148, 1.357, 23.389], [-3.695, 4.099, 23.771], [1.758, 5.906, 24.079], [-2.151, 8.154, 23.997], [-1.648, 2.93, 23.557], [-5.687, 5.329, 23.585], [-5.295, 7.851, 24.046], [-1.47, 5.562, 24.009]]}}], "run_times": ["structure search with the learned potential PET-MAD (174 atoms): 1,527 s on 16 vCPUs (AMD EPYC).", "r²SCAN relaxation in our DFT code (174 atoms): 209 s on 16 vCPUs (AMD EPYC).", "r²SCAN single point in our DFT code (174 atoms): 1,418 s on 16 vCPUs (AMD EPYC)."]}